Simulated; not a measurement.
{"material": "amorphous Hf₃₉La₂₆Al₂₄Ta₁₁ oxide", "nominal_atomic_percent": {"Al": 8.56, "Hf": 13.9, "La": 9.27, "O": 64.35, "Ta": 3.92}, "how_its_cells_were_made": "The learned potential PET-MAD-S 1.6 cooled 6 melts of about 101 atoms (starting temperature 4200 to 4500 K) at 93 to 98 K/ps, with its pressure corrected to DFT's, to 45% of their starting temperature, and then to 300 K in a few ps. VASP, in r²SCAN+rVV10 without spin, then relaxed each glass's atoms and volume at 0 K. Springs kept the hot anions from pairing. So fast a quench leaves more disorder than a real glass has, and the composition may really crystallise or unmix.", "cell": "Number 2 of 6. One cell's values scatter about the glass's.", "atoms_in_the_cell": {"Al": 8, "Hf": 14, "La": 10, "O": 65, "Ta": 4}, "structure": {"method": "A learned potential's quench, last relaxed in r²SCAN+rVV10 by our DFT code.", "cubic_cell_side_angstrom": 11.067, "positions_angstrom": {"Al": [[7.32, 2.87, 5.54], [3.95, 8.45, 6.84], [3.19, 9.88, 2.18], [6.54, 6.32, 5.88], [1.65, 9.32, 8.68], [2.27, 6.15, 6.04], [9.74, 9.47, 7.53], [0.14, 8.27, 2.14]], "Hf": [[4.85, 5.24, 8.07], [0.88, 10.35, 0.17], [8.72, 8.07, 4.32], [5.8, 9.12, 3.45], [3.42, 0.26, 5.17], [10.57, 2.26, 0.0], [7.42, 7.26, 1.31], [5.0, 10.84, 10.93], [4.17, 6.52, 3.16], [5.91, 1.39, 2.49], [1.31, 5.21, 1.05], [4.57, 3.79, 4.7], [0.7, 8.61, 5.52], [1.26, 4.36, 8.59]], "La": [[7.78, 1.02, 8.98], [6.84, 8.09, 8.89], [8.52, 4.12, 2.01], [3.45, 7.64, 10.69], [8.15, 4.43, 9.08], [1.53, 1.99, 2.93], [10.35, 7.11, 10.17], [9.97, 4.74, 6.01], [0.61, 1.21, 7.28], [4.59, 3.81, 0.47]], "O": [[3.28, 2.25, 4.6], [4.55, 1.56, 0.98], [4.83, 4.67, 2.84], [6.85, 5.87, 7.82], [3.26, 5.48, 4.75], [0.42, 8.95, 7.52], [10.44, 5.28, 8.48], [1.07, 1.15, 0.81], [0.57, 6.46, 5.74], [0.05, 6.68, 1.46], [9.68, 0.11, 7.92], [6.34, 4.58, 5.53], [10.72, 8.13, 3.79], [7.73, 0.67, 2.37], [9.73, 9.12, 5.81], [8.29, 6.67, 5.63], [3.14, 1.14, 7.07], [2.87, 6.42, 1.63], [3.12, 3.21, 9.15], [1.6, 5.63, 10.24], [10.3, 9.12, 0.89], [4.76, 5.88, 9.91], [1.29, 10.91, 9.29], [7.72, 8.95, 2.56], [5.51, 7.34, 1.72], [9.81, 0.25, 11.03], [8.05, 5.91, 11.03], [5.11, 7.12, 6.92], [2.73, 5.62, 7.66], [4.29, 3.66, 6.78], [7.13, 10.12, 7.62], [3.11, 10.13, 0.36], [0.8, 3.6, 6.78], [9.78, 10.65, 2.89], [8.45, 6.47, 2.83], [1.68, 10.42, 5.55], [3.81, 8.64, 3.31], [3.24, 8.73, 8.4], [0.38, 2.66, 9.33], [5.22, 10.33, 1.9], [9.1, 8.29, 8.62], [5.8, 3.51, 8.93], [5.13, 0.87, 9.25], [10.66, 4.16, 0.68], [10.05, 2.23, 2.26], [4.69, 9.94, 6.25], [6.05, 1.55, 6.79], [6.04, 2.49, 4.2], [2.4, 3.67, 1.64], [1.52, 9.27, 1.94], [1.18, 8.48, 10.17], [5.31, 8.98, 10.27], [8.67, 3.23, 4.29], [7.2, 9.33, 5.01], [2.88, 0.17, 3.21], [7.99, 0.91, 5.24], [5.41, 0.0, 4.26], [2.64, 7.88, 5.83], [6.58, 3.08, 1.51], [8.37, 3.2, 7.03], [8.03, 8.7, 0.06], [5.83, 7.18, 4.36], [7.1, 0.0, 11.06], [10.9, 1.44, 4.8], [8.69, 2.64, 10.45]], "Ta": [[8.6, 10.34, 1.11], [4.35, 2.21, 8.1], [9.38, 1.21, 3.78], [6.54, 10.88, 6.01]]}}, "density": {"method": "The volume that VASP's r²SCAN+rVV10 gave after the learned potential's quench.", "known_error": "It was 4% from the measured density (root mean square) in 45 oxide glasses and dense films.", "g_per_cm3": 7.19}, "thermal_conductivity": {"method": "Calculated by the harmonic theory of Allen and Feldman, in r²SCAN+rVV10 without spin, by our plane-wave PAW DFT code. That relaxed the cell's atoms again at its volume, to 0.003 eV/Å, and found its force constants by perturbation theory, at 500 eV and Γ. They were interpolated to 4×4×4 wavevectors, with the long-ranged forces of the Born charges. A mode's diffusivity sums its couplings to the others by the heat flux, and we gave that sum's delta function a Gaussian's standard deviation of 1.1 meV, which is four spacings of the lower half of the modes. The modes have Bose–Einstein statistics, and the structure is frozen at every temperature. Anharmonicity, the long free paths of sound waves, any electrons' heat and a film's interfaces are left out.", "known_error": "It usually reads low, and it failed its check on films. For about 55 bulk oxide glasses at room temperature, it gave a median 0.8 of the measured value, and 0.65 to 1.1 for eight in ten. About a quarter of those were measured as diffusivities, which we multiplied by our own heat capacities. For 19 oxide and nitride films the median was 0.8 too, but that range was 0.5 to 1.6, and it predicted the changes between one laboratory's films no better than assuming none. In–Zn and In–Ga–Zn oxides read 0.45 to 0.75, and no oxide of Hf or Zr could be checked. Other temperatures are nearly unchecked, and the cold values can be much lower still, as Si₃N₄'s was at 100 K.", "at_300_k_w_per_m_k": 0.766, "along_x_y_and_z_at_300_k_w_per_m_k": [0.78, 0.765, 0.752], "by_temperature_w_per_m_k": {"100 K": 0.398, "150 K": 0.538, "200 K": 0.64, "250 K": 0.713, "300 K": 0.766, "400 K": 0.831, "500 K": 0.867, "600 K": 0.889}}, "dielectric_response": {"method": "Perturbation theory in r²SCAN+rVV10 by our DFT code, on a shifted 2×2×2 mesh, with the ions' part from the harmonic modes at Γ. One soft mode can dominate that part in a cell.", "known_error": "These weren't themselves checked against measurements. In 356 oxide cells both constants were a median 2% above those of a method in VASP, whose static constant erred by about 25% against measured oxides. That one was 1.6 to 1.8 times too high for five of nine films with much La or Zr, and only 0.4 to 0.6 of the four highest measured constants, those of Nb₂O₅, SrTa₂O₆, LaLuO₃ and a bismuth borate.", "electronic_dielectric_constant": 4.02, "static_dielectric_constant": 21.0, "mean_born_charges_e": {"Al": 2.91, "Hf": 4.82, "La": 4.21, "O": -2.41, "Ta": 5.92}}, "run_times": ["r²SCAN+rVV10 relaxation, perturbation theory with a field and Allen–Feldman sums in our DFT code (101 atoms): 705 s on 16 vCPUs (AMD EPYC)."]}